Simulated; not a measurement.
{"material": "amorphous B₃₆Ge₃₄Si₃₀ oxide", "nominal_atomic_percent": {"B": 12.77, "Ge": 12.06, "O": 64.54, "Si": 10.64}, "how_its_cells_were_made": "The learned potential PET-MAD-S 1.6 cooled 6 melts of about 100 atoms (starting temperature 4000 to 4400 K) at 110 to 120 K/ps, with its pressure corrected to DFT's, to 45% of their starting temperature, and then to 300 K in a few ps. VASP, in r²SCAN+rVV10 without spin, then relaxed each glass's atoms and volume at 0 K. Springs kept the hot anions from pairing. So fast a quench leaves more disorder than a real glass has, and the composition may really crystallise or unmix.", "cell": "Number 2 of 6. One cell's values scatter about the glass's.", "atoms_in_the_cell": {"B": 14, "Ge": 12, "O": 65, "Si": 10}, "structure": {"method": "A learned potential's quench, last relaxed in r²SCAN+rVV10 by our DFT code.", "cubic_cell_side_angstrom": 11.48, "positions_angstrom": {"B": [[9.58, 2.29, 1.24], [8.91, 6.16, 7.62], [2.34, 11.44, 6.13], [3.68, 1.81, 1.65], [6.93, 0.16, 6.34], [7.32, 5.3, 9.18], [11.11, 6.47, 6.48], [9.63, 6.14, 3.62], [8.02, 0.79, 3.97], [1.34, 1.74, 4.83], [5.62, 7.51, 1.83], [4.91, 7.94, 11.03], [0.91, 10.82, 10.92], [3.2, 9.03, 6.59]], "Ge": [[10.16, 1.76, 5.37], [3.21, 3.01, 10.84], [2.24, 8.38, 10.89], [3.06, 3.69, 3.64], [7.7, 7.19, 5.38], [5.17, 4.88, 9.32], [11.24, 1.58, 9.41], [2.35, 2.19, 7.77], [10.27, 6.34, 1.0], [8.15, 4.5, 2.08], [5.69, 5.42, 3.73], [5.53, 9.58, 5.3]], "O": [[3.81, 1.66, 0.29], [3.0, 0.75, 7.04], [2.58, 8.4, 7.62], [2.1, 10.14, 10.9], [0.23, 6.08, 5.3], [4.4, 5.18, 7.79], [2.47, 3.66, 6.83], [7.64, 0.22, 2.79], [3.27, 2.42, 9.2], [10.03, 5.79, 6.93], [8.04, 7.08, 7.08], [4.37, 8.52, 6.08], [6.58, 8.5, 1.79], [8.6, 5.57, 8.81], [3.48, 3.11, 2.05], [10.33, 7.98, 0.47], [9.49, 10.04, 1.96], [8.38, 2.89, 1.5], [10.76, 3.0, 1.24], [0.63, 1.94, 7.94], [0.86, 0.57, 10.32], [11.35, 5.34, 0.1], [6.73, 4.04, 9.01], [4.49, 4.34, 4.37], [2.0, 7.73, 1.02], [9.53, 0.96, 0.96], [5.01, 10.47, 1.21], [7.0, 8.71, 4.97], [9.72, 0.89, 8.96], [5.02, 10.41, 3.88], [4.93, 7.17, 0.7], [8.63, 5.69, 0.87], [1.94, 7.52, 3.74], [5.85, 8.91, 10.79], [9.34, 2.55, 6.74], [11.28, 10.32, 0.06], [1.65, 3.44, 11.46], [1.84, 4.92, 3.55], [2.89, 9.69, 2.57], [5.24, 6.96, 3.03], [9.16, 1.56, 3.94], [2.79, 6.03, 5.77], [0.35, 9.16, 2.41], [6.35, 6.21, 9.64], [7.27, 0.6, 5.09], [0.16, 2.42, 4.73], [10.04, 0.25, 6.32], [1.92, 5.88, 8.22], [3.69, 0.77, 2.52], [0.14, 7.51, 7.23], [4.21, 4.44, 10.71], [7.6, 0.56, 7.46], [9.0, 4.91, 3.57], [6.45, 4.57, 2.41], [1.35, 0.46, 5.32], [1.07, 7.85, 9.72], [3.78, 7.87, 10.25], [2.53, 2.28, 4.5], [10.64, 6.42, 2.72], [5.89, 10.78, 6.51], [2.65, 10.13, 6.0], [6.67, 5.8, 5.11], [7.53, 10.68, 0.41], [10.89, 3.11, 10.15], [9.19, 7.14, 4.44]], "Si": [[6.3, 9.67, 0.66], [2.92, 5.18, 7.15], [10.74, 9.35, 1.24], [1.82, 8.5, 2.46], [0.07, 3.73, 0.01], [9.14, 1.06, 7.46], [4.15, 10.69, 2.56], [8.55, 11.27, 1.52], [1.43, 7.43, 8.2], [1.68, 6.17, 4.58]]}}, "density": {"method": "The volume that VASP's r²SCAN+rVV10 gave after the learned potential's quench.", "known_error": "It was 4% from the measured density (root mean square) in 45 oxide glasses and dense films.", "g_per_cm3": 2.57}, "thermal_conductivity": {"method": "Calculated by the harmonic theory of Allen and Feldman, in r²SCAN+rVV10 without spin, by our plane-wave PAW DFT code. That relaxed the cell's atoms again at its volume, to 0.003 eV/Å, and found its force constants by perturbation theory, at 500 eV and Γ. They were interpolated to 4×4×4 wavevectors, with the long-ranged forces of the Born charges. A mode's diffusivity sums its couplings to the others by the heat flux, and we gave that sum's delta function a Gaussian's standard deviation of 1.6 meV, which is four spacings of the lower half of the modes. The modes have Bose–Einstein statistics, and the structure is frozen at every temperature. Anharmonicity, the long free paths of sound waves, any electrons' heat and a film's interfaces are left out.", "known_error": "It usually reads low, and it failed its check on films. For about 55 bulk oxide glasses at room temperature, it gave a median 0.8 of the measured value, and 0.65 to 1.1 for eight in ten. About a quarter of those were measured as diffusivities, which we multiplied by our own heat capacities. For 19 oxide and nitride films the median was 0.8 too, but that range was 0.5 to 1.6, and it predicted the changes between one laboratory's films no better than assuming none. In–Zn and In–Ga–Zn oxides read 0.45 to 0.75, and no oxide of Hf or Zr could be checked. Other temperatures are nearly unchecked, and the cold values can be much lower still, as Si₃N₄'s was at 100 K.", "at_300_k_w_per_m_k": 0.519, "along_x_y_and_z_at_300_k_w_per_m_k": [0.587, 0.505, 0.464], "by_temperature_w_per_m_k": {"100 K": 0.321, "150 K": 0.403, "200 K": 0.454, "250 K": 0.491, "300 K": 0.519, "400 K": 0.561, "500 K": 0.59, "600 K": 0.611}}, "dielectric_response": {"method": "Perturbation theory in r²SCAN+rVV10 by our DFT code, on a shifted 2×2×2 mesh, with the ions' part from the harmonic modes at Γ. One soft mode can dominate that part in a cell.", "known_error": "These weren't themselves checked against measurements. In 356 oxide cells both constants were a median 2% above those of a method in VASP, whose static constant erred by about 25% against measured oxides. That one was 1.6 to 1.8 times too high for five of nine films with much La or Zr, and only 0.4 to 0.6 of the four highest measured constants, those of Nb₂O₅, SrTa₂O₆, LaLuO₃ and a bismuth borate.", "electronic_dielectric_constant": 2.24, "static_dielectric_constant": 4.0, "mean_born_charges_e": {"B": 2.19, "Ge": 3.12, "O": -1.54, "Si": 3.23}}, "run_times": ["r²SCAN+rVV10 relaxation, perturbation theory with a field and Allen–Feldman sums in our DFT code (101 atoms): 485 s on 16 vCPUs (AMD EPYC)."]}